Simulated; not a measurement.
{"formula": "ZrCo", "space_group": "Pnma", "property": "altermagnetism and spin splitting", "method": {"name": "r²SCAN", "program": "dft", "known_error": "Its classing of a given order agreed with a second analysis for all 137 antiferromagnets in our tests, so it is as sure as the calculated order and structure."}, "notes": ["In the calculated order, spins are opposed in all of the Co–Co pairs at 2.71 Å and in none at 3.17 Å. The real crystal's pattern can be another.", "The remaining notes are on the crystal's structure and ground state.", "r²SCAN puts the magnetic metals Cr, Fe and Co too low in energy beside many of their compounds, so one that has been made can seem unstable, most of all where that element is among its competing phases.", "r²SCAN can give a metal moments that are too large, or that the real one lacks, and can choose the wrong order."], "structure": {"cell": {"a": 6.05, "b": 4.295, "c": 5.013}, "sites": [["Zr", "4c", 0.1768, 0.25, 0.137], ["Co", "4c", 0.0459, 0.25, 0.6557]], "relaxed_in": "r²SCAN", "starting_structure": "a calculated one from the Open Quantum Materials Database"}, "values": {"is_altermagnet": false, "largest_spin_moment_within_a_sphere_μB": 0.89, "best_other_order_less_best_altermagnet_meV_per_magnetic_atom": -31}, "ground_state": {"method": "r²SCAN", "program": "dft", "energy_above_hull_meV_per_atom": 123, "magnetic_order": "antiferromagnetic"}, "notes_on_the_results": {"notes": ["It isn't an altermagnet, since an inversion takes one spin's atoms to the other's, which makes the two spins' bands the same at every k-point. Of the orders that were searched, the best altermagnet lies 31 meV per Co higher. That compares the best order of each sort on the structure and k-points of the search's rougher runs, and so leaves out what each gains by relaxing.", "The remaining notes are on the crystal's structure and ground state.", "The crystal lies 123 meV per atom above another structure of this formula, a measured one (COD 1524036) in space group Pm-3m."]}}